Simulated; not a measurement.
{"formula": "AlSb", "space_group": "F-43m", "property": "the electronic and static permittivities, Born charges and optical vibrations at Γ", "method": {"name": "the dielectric response, starting from the crystal as relaxed in PBE", "program": "our DFT code", "run_in": "PBE", "as_run": ["Our DFT code calculated the response to a field and the vibrations at Γ by perturbation theory in PBE, for the relaxed crystal. The k-mesh may be coarse for the vibrations. It wasn't refined further, since a small error in their forces would change the static permittivity by under 4%."], "by_quantity": ["birefringence: PBE, of the electrons alone, at long wavelengths; in size", "refractive index: PBE, of the electrons alone, at long wavelengths"], "in_general": "Perturbation theory gives the electronic permittivity and, except in most magnets, the Born charges. Where it can't take the ground state's functional, another stands in. Harmonic vibrations give the ions' part. Against measurements, r²SCAN's electronic permittivity was typically 5% off (HSE06's 2%), at worst 31% high or 66% low, and the top frequency 3%. Across 120 crystals, r²SCAN's static permittivity was typically 4% off below 20, and 21% above. Our DFT code gives the electrons' response and force constants. A repeat uses VASP. Our own scripts take slopes where runs give only forces or Berry phases, impose symmetry and sum rules, find the modes, and apply Gonze and Lee's formulas.", "caveats": ["In our tests r²SCAN's ε∞ was 7% above measurement in GaAs, but 29% in Cu₂O, whose band edge has d states."]}, "notes": ["Our DFT code calculated the response to a field and the vibrations at Γ by perturbation theory in PBE, for the relaxed crystal. The k-mesh may be coarse for the vibrations. It wasn't refined further, since a small error in their forces would change the static permittivity by under 4%."], "caution": "Some of these results are doubtful; see the notes after them.", "structure": {"cell": {"a": 6.226}, "sites": [["Al", "4a", 0, 0, 0], ["Sb", "4c", 0.25, 0.25, 0.25]], "relaxed_in": "PBE", "starting_structure": "a measured one from the Crystallography Open Database"}, "values": {"electronic_permittivity": 11.98, "static_permittivity": 13.4, "refractive_index": 3.461, "birefringence": 0, "lowest_optical_vibration_at_Γ_in_cm⁻¹": 304, "highest_vibration_at_Γ_without_the_longitudinal_shift_in_cm⁻¹": 304, "highest_vibration_at_Γ_with_the_longitudinal_shift_in_cm⁻¹": 321}, "notes_on_the_results": {"notes": ["Electronic permittivity ε∞, with the ions held: 11.98. Well below the gap and above the vibrations, the mean gives a refractive index of 3.461. In PBE, whose gaps are usually too narrow, the least direct gap is only 1.28 eV, so the index and the figures that follow from it may be too large. In our tests r²SCAN's ε∞ was 7% above measurement in GaAs, but 29% in Cu₂O, whose band edge has d states.", "Born charges in e, as means over directions: Al +1.86, Sb −1.86.", "Static permittivity, with the ions free and the cell held: 13.4. The ions' part comes from the vibration at 304 cm⁻¹, whose kinetic energy is 82% Al and 18% Sb.", "Optical vibrations at Γ, without the longitudinal shift, in cm⁻¹: 304* (×3). Those marked * are infrared-active. With the field that a long polar wave brings, the highest frequency in any direction is 321 cm⁻¹."], "on_the_method": {"caveats": ["In PBE, whose gaps are usually too narrow, the least direct gap is only 1.28 eV, so the index and the figures that follow from it may be too large."]}}, "run_times": {"this_calculation": ["Our DFT code, PBE DFPT Γ-point phonons, permittivity and Born charges with their ground state (2 atoms, 7×7×7 k-mesh, 10×10×10 non-uniform k-mesh for the field's response in a reduced basis): 11 s on 4 vCPUs (Intel Xeon)."]}}